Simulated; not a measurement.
{"formula": "Ti2V3Ni", "space_group": "R-3m", "property": "electric field gradients and quadrupole couplings", "method": {"name": "r²SCAN", "program": "our DFT code", "known_error": "In our tests on 74 crystals, 83 quadrupole couplings of various elements lay typically 10% from the measured ones, and within 25% four times in five, though small ones can be far off."}, "notes": ["The gradients are for atoms at rest. Vzz is the tensor's principal value of largest size. A coupling is the size of eQVzz/h, for the isotope's tabulated quadrupole moment Q (Stone, IAEA, INDC(NDS)-0833, 2021).", "The gradient at Ni is less sure than the known error says. In our repeats of gradients over 0.3 × 10²¹ V/m² that passed our other checks, our DFT code's and VASP's sizes differed by over a quarter at 17 of 48 sites of Ni and 12 of 44 of Ir, against 4% of all others."], "caution": "Some of these results are doubtful; see the notes after them.", "values": {"sites": {"Ti": {"Vzz_1e21_V_per_m2": -2.44, "asymmetry": 0.0, "isotope": "49Ti", "quadrupole_coupling_size_MHz": 14.6, "highest_NQR_line_MHz": 3.13}, "V": {"Vzz_1e21_V_per_m2": -3.46, "asymmetry": 0.25, "Vzz_axis": "along c", "isotope": "51V", "quadrupole_coupling_size_MHz": 4.35, "highest_NQR_line_MHz": 0.926}, "Ni": {"Vzz_1e21_V_per_m2": -1.99, "asymmetry": 0.0, "isotope": "61Ni", "quadrupole_coupling_size_MHz": 7.78, "highest_NQR_line_MHz": 3.89}}}, "structure": {"cell": {"a": 4.856, "c": 12.407}, "sites": [["Ti", "6c", 0, 0, 0.3723], ["V", "9d", 0.5, 0, 0.5], ["Ni", "3a", 0, 0, 0]], "relaxed_in": "r²SCAN", "starting_structure": "a guess, made by putting other elements into a known structure and scaling its cell"}, "ground_state": {"method": "r²SCAN", "program": "our DFT code", "energy_above_hull_meV_per_atom": 18, "magnetic_order": "none"}, "notes_on_the_results": {"notes": ["By Löwdin's projections, V's d orbitals hold 4.11 electrons, and dxy + dx²−y² − (dxz + dyz)/2 − dz² is +0.18, with z along the axis of Vzz. These counts move charge from anions to cations, so they compare only between sites with like neighbours, and to about 0.03 electron. A positive imbalance makes Vzz more positive, but uneven p orbitals, which aren't counted, often outweigh it.", "At Ti and Ni, a coarser mesh of k-points may change the gradient by up to a quarter, or by 0.04 × 10²¹ V/m² where it is small."]}, "run_times": {"this_property": ["Our DFT code, r²SCAN single point with electric field gradients (6 atoms, 17×17×17 k-mesh): 11 s on 16 vCPUs (AMD EPYC).", "Our DFT code, r²SCAN single point with electric field gradients (6 atoms, 13×13×13 k-mesh): 23 s on 4 vCPUs (AMD EPYC).", "Our DFT code, r²SCAN single point (6 atoms, 10×10×10 k-mesh): 19 s on 4 vCPUs (AMD EPYC).", "Together these used 5.7 vCPU-minutes."]}}